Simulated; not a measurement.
{"formula": "RbY2AgS4", "space_group": "Cmcm", "property": "effective masses", "method": {"name": "r²SCAN+rVV10 without spin–orbit coupling or phonons, as the bare bands' conductivity masses, averaged over each edge's carriers at 300 K", "program": "The DFT code and BoltzTraP2 26.3.1", "known_error": "In our tests against HSE06 with spin–orbit coupling, r²SCAN's mean masses were 8% off for the electrons of 12 semiconductors and 13% off for the holes of nine, which were mostly too light."}, "notes": ["A carrier's mass is the harmonic mean over directions.", "The distance to the next band is the least at one k-point, among the states within 0.1 eV of the edge.", "Coordinates of k are in the reciprocal axes of the conventional cell.", "The remaining notes are on the crystal's structure and ground state.", "r²SCAN+rVV10 puts Cu's and Ag's filled d levels too high, so such a compound's gap is typically 0.6 to 1.1 eV too narrow, and can close."], "values": {"electron_mass_mₑ": 0.83, "electron_masses_by_direction_mₑ": {"along a": 0.37, "along b": 1.2, "along c": 7.0}, "electron_density_of_states_mass_mₑ": 1.5, "effective_density_of_conduction_states_at_300_K_per_cm3": 4.4e+19, "conduction_bottom_at": "zone-boundary point k = (0, 1, 0)", "distance_to_the_next_conduction_band_eV": 0.0, "hole_mass_mₑ": 0.88, "hole_masses_by_direction_mₑ": {"along a": 0.4, "along c": 1.4, "along b": 5.1}, "hole_density_of_states_mass_mₑ": 1.2, "effective_density_of_valence_states_at_300_K_per_cm3": 3.3e+19, "valence_top_at": "Γ", "distance_to_the_next_valence_band_eV": 0.13}, "structure": {"cell": {"a": 4.05, "b": 13.579, "c": 14.124}, "sites": [["Rb", "4c", 0, 0.1157, 0.25], ["Ag", "4c", 0, 0.8346, 0.25], ["Y", "8f", 0, 0.3679, 0.0644], ["S", "4a", 0, 0, 0], ["S", "4c", 0, 0.4392, 0.25], ["S", "8f", 0, 0.2625, 0.6007]], "relaxed_in": "r²SCAN+rVV10", "starting_structure": "a calculated one, made by putting other elements into a structure from the Materials Project or the Crystallography Open Database and relaxing it with the learned potential PET-OMat"}, "ground_state": {"method": "r²SCAN+rVV10", "program": "dft", "energy_above_hull_meV_per_atom": 22, "magnetic_order": "none"}, "run_times": {"this_property": ["r²SCAN+rVV10 single point with band energies, 6 runs (16 atoms, 24 k-points): from 8 s (bands at 40 k-points) to 50 s (bands at 320 k-points) on 16 vCPUs (Intel Xeon), summing to 2.4 min.", "BoltzTraP2, band interpolation and Boltzmann transport (16 atoms, 6 bands, 498 irreducible k-points): 18 s on 4 vCPUs (AMD EPYC).", "Together these used 39 vCPU-minutes."]}}